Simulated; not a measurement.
{"property": "hyperfine couplings of a paramagnetic defect, as ESR and ENDOR would see them", "host": "quartz-type GeO₂", "formula": "GeO2", "defect": "Al on a site of Ge", "symbol": "Al_Ge", "charge": 0, "spin_S": "1/2", "method": "Every coupling is calculated by DFT, and not measured, in the plane-wave PAW program VASP 6.6.1 (a patched build), with the tensors as in Szász, Hornos, Marsman and Gali (Phys. Rev. B 88, 075202). Each is under its method's name: the screened hybrid HSE06; DD-PBE0, an unscreened hybrid with a share of 1/ε∞ = 0.339 of exact exchange (with ε∞ from r²SCAN in our DFT code); the meta-GGA r²SCAN; or the GGA PBEsol. With less exact exchange a trapped carrier tends to spread further. The cell has 126 sites, on r²SCAN's lattice from our DFT code, with the Γ point alone, a cutoff of 400 eV and the PAW files Al_GW, Ge_d_GW and O. The starting structure and the spin came from an earlier search over sites, shapes and spins, in r²SCAN and HSE06 in our DFT code. HSE06 relaxed it at that spin, aiming at forces under 0.05 eV/Å. Each method was then made self-consistent at that one structure and spin, from HSE06's orbitals. The contact term includes VASP's perturbative term for the core's polarisation at O, which VASP finds with a GGA's potential in every method. It leaves out the frozen core's polarisation at Al and Ge. The calculation is scalar-relativistic, with no spin–orbit coupling, and so has no g shift and no orbital term. It has no vibrations either. Nuclear spins, moments and abundances are from EasySpin's table, after Stone (IAEA INDC(NDS)-0658 and 0650).", "lab_check": "For nuclei other than transition-metal guests' own, the method passed its check against 73 measured couplings of 45 centres: HSE06's median error in a coupling's size was 7%, with 65 within 30%. DD-PBE0's was 7%, r²SCAN's 10% and PBEsol's 19%. HSE06's median error in 16 measured quadrupole couplings' sizes was 8%, and 58 of 71 centres had the point group of their source's model. Signs weren't checked, and many of the measured values were read from abstracts or from others' tables. Another 8 measured centres have no finished calculation.", "known_error": "In tests in HSE06 on a few centres, the largest coupling of the atom with the most spin changed by up to 7% in a cell twice as large (5 centres, in SiC, AlN, Si₃N₄ and HfO₂), by up to 3% with a higher cutoff and finer grids (9 centres), and by under 1% when relaxed further (10). In the first two of those tests, weaker couplings changed by up to 11% and 6%. All of those were at the Γ point. For five more centres in smaller cells of InGaZnO₄, In₂O₃ and ZnO, three of them at a mean-value point, the higher cutoff and finer grids changed none by over 4%. In narrower gaps the spin reaches further, and the errors are larger: for Se⁺ in Si, in PBEsol, 512 sites on a mesh changed the nearest Si's coupling by about 20%, and a weaker one by over a factor of two. Each PAW file was tested on a few small radicals or free ions, against all-electron X2C in PySCF in the same functional, with the coupling's operator by our own code. Each isotope below has VASP's error in a for the worst test with s-like spin, and for the worst with pure p or d spin, whose a comes from polarisation alone, where there was such a test. Those errors are percentages of the all-electron HSE06 value, and a positive one lies on the side away from zero. With p or d spin, much of r²SCAN's and PBEsol's difference from HSE06 in a is this error in the core's treatment, so b and the atoms' spins compare the functionals more fairly. The field gradients weren't tested in that way. Quadrupole couplings of B, Zn, Ga, Ge and In may be somewhat off. Searching 61 defects again, with three times the random moves, found a lower state at 7 of their 183 stable charges (4%).", "definitions": "Couplings are for H = S·A·I, with the state's whole spin S, and include the sign of the isotope's magnetic moment. The isotropic part a is the contact term. The axial part b is half of the dipolar principal value of largest size, so an axial tensor has a + 2b along its axis and a − b across it. At g = 2, 28.0 MHz splits a line by 1 mT. Vzz is the electric field gradient's principal value of largest size, and η is |Vxx − Vyy|/|Vzz|. In the methods other than HSE06, b and Vzz are from the principal values whose axes lie nearest to HSE06's. An atom's spin is the net spin, in electrons, of all the space that is nearer to it than to any other atom, so a vacancy's is shared among its neighbours. The parts by angular momentum are those within its PAW sphere, which misses much of a diffuse orbital and can take in some of a neighbour's. Places are in Å from the defect's middle. They and the axes are in the Cartesian frame of the primitive cell below. A small v is a vacancy.", "notes": ["DD-PBE0 gathers the spin more tightly, and has a force of 0.5 eV/Å at this structure. In a host that screens so weakly HSE06 can still spread a hole too far.", "The quadrupole coupling of Al may be somewhat too small, through its PAW file."], "structure_in_HSE06": {"in_words": "One Al lies on a 4-fold site of Ge, with 4 O at 1.70 to 1.87 Å.", "atoms_as_element_x_y_z_spin": ["Al 0.00 0.00 0.00 -0.01", "O 1.53 0.16 -0.74 0.04", "O -0.73 1.47 0.46 0.00", "O -0.27 -1.24 1.17 0.12", "O -1.00 -0.79 -1.37 0.81"]}, "spin_on_all_atoms_by_element": {"HSE06": {"Al": -0.01, "Ge": -0.01, "O": 1.02}, "DD-PBE0": {"Al": -0.01, "Ge": -0.01, "O": 1.02}, "r²SCAN": {"Al": -0.01, "Ge": -0.02, "O": 1.03}, "PBEsol": {"Al": -0.01, "Ge": -0.01, "O": 1.02}}, "isotopes": {"²⁷Al": {"I": "5/2", "γ/2π_MHz/T": 11.103, "Q_barn": 0.1466, "natural_abundance_percent": 100.0, "tests_on_radicals": {"with s-like spin": {"all_electron_a_in_HSE06_MHz": 640, "VASP's_error_percent": {"HSE06": -1, "r²SCAN": -5, "PBEsol": 0}}, "with pure p spin": {"all_electron_a_in_HSE06_MHz": -118, "VASP's_error_percent": {"HSE06": 4, "r²SCAN": 11, "PBEsol": -4}}, "VASP's_error_in_b_in_HSE06_percent": 0}}, "¹⁷O": {"I": "5/2", "γ/2π_MHz/T": -5.774, "Q_barn": -0.0256, "natural_abundance_percent": 0.038, "tests_on_radicals": {"with s-like spin": {"all_electron_a_in_HSE06_MHz": -275, "VASP's_error_percent": {"HSE06": 3, "r²SCAN": 15, "PBEsol": 6}}, "with pure p spin": {"all_electron_a_in_HSE06_MHz": -58.8, "VASP's_error_percent": {"HSE06": 5, "r²SCAN": 69, "PBEsol": 19}}, "VASP's_error_in_b_in_HSE06_percent": 2}}, "⁷³Ge": {"I": "9/2", "γ/2π_MHz/T": -1.49, "Q_barn": -0.19, "natural_abundance_percent": 7.73, "tests_on_radicals": {"with s-like spin": {"all_electron_a_in_HSE06_MHz": -209, "VASP's_error_percent": {"HSE06": -3, "r²SCAN": -4, "PBEsol": 0}}, "with pure p spin": {"all_electron_a_in_HSE06_MHz": -60.2, "VASP's_error_percent": {"HSE06": -12, "r²SCAN": -18, "PBEsol": 1}}, "VASP's_error_in_b_in_HSE06_percent": -1}}}, "about_the_shells": "No symmetry was imposed on the runs. The approximate point group has those of the crystal's operations that keep the nearby atoms within 0.07 Å (0.2 Å in a flexible network, if its bonds match), and the main spins and their couplings within 15%, in HSE06 or on a mesh if one was run. Spins and tensors are averaged over it, since the supercell and its k-point often have less symmetry than the defect. Where they split like nuclei by more than that, the group found is too low. A shell is the nuclei of one element that lie about as far from the defect's middle and whose principal values match within about 5% of the largest, by symmetry or by chance. Its values are their mean, and its place, neighbours and axis are those of one of them. Only the defect's own atoms, those with the most spin and the most strongly coupled are given, and none that lies nearly as close to the defect's image in the next cell. The values are for one frozen structure, whose spin can be gathered on fewer atoms than ESR finds. A real centre that hops or tunnels between like distortions shows their average, and one on another of the host's sites may differ.", "approximate_point_group": "C1", "shells": [{"nucleus": "²⁷Al", "count": 1, "role": "the defect's own", "place_Å": "0.00 0.00 0.00", "from_the_nearest_atom_with_the_most_spin_Å": 1.87, "neighbours": "4 O at 1.70 to 1.87 Å", "spin_on_each_atom": {"HSE06": -0.012, "DD-PBE0": -0.01, "r²SCAN": -0.013, "PBEsol": -0.01}, "spin_in_its_sphere_in_HSE06": {"s": -0.003, "p": -0.007, "d": -0.003}, "isotropic_a_MHz": {"HSE06": -23.9, "DD-PBE0": -22.3, "r²SCAN": -26.6, "PBEsol": -25.0}, "axial_b_MHz": {"HSE06": 0.92, "DD-PBE0": 1.12, "r²SCAN": 0.51, "PBEsol": 0.33}, "principal_values_in_HSE06_MHz": [-25.1, -24.6, -22.1], "axis_of_b_in_HSE06": "0.52 0.34 0.79", "quadrupole_coupling_eQVzz/h_MHz": {"HSE06": 15.5, "DD-PBE0": 16.3, "r²SCAN": 14.0, "PBEsol": 13.2}, "η_in_HSE06": 0.34}, {"nucleus": "¹⁷O", "count": 1, "role": "the one with the most spin in HSE06", "place_Å": "-1.00 -0.79 -1.37", "neighbours": "1 Ge at 1.82 Å and 1 Al at 1.87 Å", "spin_on_each_atom": {"HSE06": 0.81, "DD-PBE0": 0.884, "r²SCAN": 0.677, "PBEsol": 0.543}, "spin_in_its_sphere_in_HSE06": {"s": 0.012, "p": 0.648}, "isotropic_a_MHz": {"HSE06": -47.0, "DD-PBE0": -56.4, "r²SCAN": -79.1, "PBEsol": -19.0}, "core's_part_of_a_in_HSE06_MHz": 103, "axial_b_MHz": {"HSE06": -121, "DD-PBE0": -131, "r²SCAN": -103, "PBEsol": -79.9}, "principal_values_in_HSE06_MHz": [-290, 75.7, 73.2], "axis_of_b_in_HSE06": "-0.34 -0.61 0.71", "quadrupole_coupling_eQVzz/h_MHz": {"HSE06": -12.3, "DD-PBE0": -13.8, "r²SCAN": -9.47, "PBEsol": -6.27}, "η_in_HSE06": 0.81}, {"nucleus": "¹⁷O", "count": 1, "place_Å": "-0.27 -1.24 1.17", "from_the_nearest_atom_with_the_most_spin_Å": 2.68, "neighbours": "1 Al at 1.72 Å and 1 Ge at 1.72 Å", "spin_on_each_atom": {"HSE06": 0.123, "DD-PBE0": 0.075, "r²SCAN": 0.179, "PBEsol": 0.202}, "spin_in_its_sphere_in_HSE06": {"s": 0.003, "p": 0.108}, "isotropic_a_MHz": {"HSE06": -15.4, "DD-PBE0": -14.7, "r²SCAN": -23.2, "PBEsol": -8.5}, "core's_part_of_a_in_HSE06_MHz": 17.5, "axial_b_MHz": {"HSE06": -20.8, "DD-PBE0": -13.4, "r²SCAN": -28.8, "PBEsol": -30.6}, "principal_values_in_HSE06_MHz": [-57.0, 5.43, 5.35], "axis_of_b_in_HSE06": "0.40 0.38 0.83", "quadrupole_coupling_eQVzz/h_MHz": {"HSE06": -5.48, "DD-PBE0": -5.9, "r²SCAN": -4.77, "PBEsol": -4.54}, "η_in_HSE06": 0.34}, {"nucleus": "⁷³Ge", "count": 1, "place_Å": "-2.69 -0.55 -2.00", "from_the_nearest_atom_with_the_most_spin_Å": 1.82, "neighbours": "4 O at 1.72 to 1.82 Å", "spin_on_each_atom": {"HSE06": -0.008, "DD-PBE0": -0.009, "r²SCAN": -0.009, "PBEsol": -0.005}, "spin_in_its_sphere_in_HSE06": {"s": -0.005, "p": -0.013, "d": 0.003}, "isotropic_a_MHz": {"HSE06": 14.5, "DD-PBE0": 15.0, "r²SCAN": 13.7, "PBEsol": 11.5}, "axial_b_MHz": {"HSE06": 0.37, "DD-PBE0": 0.44, "r²SCAN": 0.36, "PBEsol": 0.24}, "principal_values_in_HSE06_MHz": [15.2, 14.3, 13.9], "axis_of_b_in_HSE06": "0.98 0.05 0.21", "quadrupole_coupling_eQVzz/h_MHz": {"HSE06": -38.4, "DD-PBE0": -42.3, "r²SCAN": -31.1, "PBEsol": -25.4}, "η_in_HSE06": 0.34}, {"nucleus": "¹⁷O", "count": 1, "place_Å": "1.53 0.16 -0.74", "from_the_nearest_atom_with_the_most_spin_Å": 2.77, "neighbours": "1 Al at 1.70 Å and 1 Ge at 1.71 Å", "spin_on_each_atom": {"HSE06": 0.037, "DD-PBE0": 0.024, "r²SCAN": 0.069, "PBEsol": 0.095}, "spin_in_its_sphere_in_HSE06": {"s": 0.001, "p": 0.033}, "isotropic_a_MHz": {"HSE06": -1.58, "DD-PBE0": -1.27, "r²SCAN": -5.99, "PBEsol": -2.19}, "core's_part_of_a_in_HSE06_MHz": 5.46, "axial_b_MHz": {"HSE06": -6.63, "DD-PBE0": -4.61, "r²SCAN": -11.3, "PBEsol": -14.4}, "principal_values_in_HSE06_MHz": [-14.9, 5.15, 4.95], "axis_of_b_in_HSE06": "0.77 0.03 0.64", "quadrupole_coupling_eQVzz/h_MHz": {"HSE06": -5.95, "DD-PBE0": -6.08, "r²SCAN": -5.49, "PBEsol": -5.36}, "η_in_HSE06": 0.33}, {"nucleus": "⁷³Ge", "count": 1, "place_Å": "0.74 -2.51 1.75", "from_the_nearest_atom_with_the_most_spin_Å": 3.97, "neighbours": "4 O at 1.72 to 1.75 Å", "spin_on_each_atom": {"HSE06": -0.001, "DD-PBE0": -0.001, "r²SCAN": -0.002, "PBEsol": -0.001}, "spin_in_its_sphere_in_HSE06": {"s": -0.001, "p": -0.002, "d": 0.002}, "isotropic_a_MHz": {"HSE06": 3.85, "DD-PBE0": 2.39, "r²SCAN": 6.14, "PBEsol": 5.74}, "axial_b_MHz": {"HSE06": -0.11, "DD-PBE0": -0.1, "r²SCAN": -0.07, "PBEsol": -0.05}, "principal_values_in_HSE06_MHz": [4.01, 3.91, 3.63], "axis_of_b_in_HSE06": "-0.48 0.87 -0.14", "quadrupole_coupling_eQVzz/h_MHz": {"HSE06": 16.8, "DD-PBE0": 18.4, "r²SCAN": 15.1, "PBEsol": 14.6}, "η_in_HSE06": 0.53}, {"nucleus": "⁷³Ge", "count": 1, "place_Å": "2.41 -0.55 -2.01", "from_the_nearest_atom_with_the_most_spin_Å": 3.48, "neighbours": "4 O at 1.71 to 1.75 Å", "spin_on_each_atom": {"HSE06": -0.001, "DD-PBE0": -0.001, "r²SCAN": -0.001, "PBEsol": -0.001}, "spin_in_its_sphere_in_HSE06": {"p": -0.001}, "isotropic_a_MHz": {"HSE06": 0.84, "DD-PBE0": 0.59, "r²SCAN": 1.72, "PBEsol": 2.1}, "axial_b_MHz": {"HSE06": -0.06, "DD-PBE0": -0.06, "r²SCAN": -0.06, "PBEsol": -0.06}, "principal_values_in_HSE06_MHz": [0.91, 0.89, 0.73], "axis_of_b_in_HSE06": "0.97 0.15 -0.17", "quadrupole_coupling_eQVzz/h_MHz": {"HSE06": 17.0, "DD-PBE0": 17.8, "r²SCAN": 15.5, "PBEsol": 14.7}, "η_in_HSE06": 0.58}, {"nucleus": "⁷³Ge", "count": 1, "place_Å": "-1.69 1.83 -3.90", "from_the_nearest_atom_with_the_most_spin_Å": 3.71, "neighbours": "4 O at 1.73 to 1.75 Å", "spin_on_each_atom": {"HSE06": -0.001, "DD-PBE0": -0.001, "r²SCAN": 0.0, "PBEsol": 0.0}, "isotropic_a_MHz": {"HSE06": 0.77, "DD-PBE0": 0.69, "r²SCAN": 0.92, "PBEsol": 0.7}, "axial_b_MHz": {"HSE06": -0.05, "DD-PBE0": -0.05, "r²SCAN": -0.05, "PBEsol": -0.05}, "principal_values_in_HSE06_MHz": [0.83, 0.81, 0.68], "quadrupole_coupling_eQVzz/h_MHz": {"HSE06": -14.2, "DD-PBE0": -14.9, "r²SCAN": -12.8, "PBEsol": -11.9}, "η_in_HSE06": 0.69}], "agreement_between_methods": {"about": "Each is against HSE06. The overlap is 1 − Σ|s − s′|/Σ(|s| + |s′|) over all atoms, and is 1 where their spins are the same. The counts and the mean are over the shells above that have a principal value of 5 MHz or more in HSE06, and the mean is of the changes' sizes, in the principal value whose axis lies nearest to that of HSE06's largest.", "DD-PBE0": {"overlap_of_the_atoms'_spins": 0.93, "shells_with_the_same_sign_of_a": "5 of 5", "same_strongest_shell": true, "mean_change_in_the_largest_principal_value_percent": 15}, "r²SCAN": {"overlap_of_the_atoms'_spins": 0.87, "shells_with_the_same_sign_of_a": "5 of 5", "same_strongest_shell": true, "mean_change_in_the_largest_principal_value_percent": 30}, "PBEsol": {"overlap_of_the_atoms'_spins": 0.74, "shells_with_the_same_sign_of_a": "5 of 5", "same_strongest_shell": true, "mean_change_in_the_largest_principal_value_percent": 38}}, "host_crystal": {"space_group": "P3_121", "primitive_cell_Å": ["4.9873 0.0000 0.0000", "-2.4936 4.3191 0.0000", "0.0000 0.0000 5.6746"], "supercell_matrix": [[0, 1, -2], [2, -1, 0], [-3, -2, 0]], "nearest_image_Å": 12.4}, "run_times": ["a rough start in PBEsol or PBEsol+U, an HSE06 relaxation, and the couplings in HSE06 and then in the three other methods, in VASP (126 atoms): 6,148 s on 16 vCPUs (AMD EPYC)."]}